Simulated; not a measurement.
{"material": "amorphous Si oxynitride with 59% N", "nominal_atomic_percent": {"N": 35.81, "O": 24.89, "Si": 39.3}, "how_its_cells_were_made": "The learned potential PET-MAD-S 1.6 cooled 6 melts of about 100 atoms (starting temperature 3600 to 4300 K) at 80 to 95 K/ps, with its pressure corrected to DFT's, to 45% of their starting temperature, and then to 300 K in a few ps. VASP, in r²SCAN+rVV10 without spin, then relaxed each glass's atoms and volume at 0 K. Springs kept the hot anions from pairing. So fast a quench leaves more disorder than a real glass has, and the composition may really crystallise or unmix.", "cell": "Number 4 of 6. One cell's values scatter about the glass's.", "atoms_in_the_cell": {"N": 36, "O": 24, "Si": 39}, "structure": {"method": "A learned potential's quench, last relaxed in r²SCAN+rVV10 by our DFT code.", "cubic_cell_side_angstrom": 10.829, "positions_angstrom": {"N": [[4.86, 8.74, 0.74], [8.22, 6.17, 10.78], [6.76, 10.37, 3.37], [5.26, 0.4, 10.34], [9.23, 0.73, 2.41], [5.95, 5.69, 0.88], [0.95, 0.59, 9.6], [1.29, 0.89, 3.5], [10.2, 2.64, 8.35], [1.39, 4.01, 5.26], [6.2, 9.48, 8.9], [5.55, 1.04, 7.28], [2.59, 0.06, 1.04], [4.2, 6.67, 2.58], [8.13, 7.39, 8.23], [10.46, 7.45, 9.16], [0.32, 4.05, 10.52], [3.6, 10.65, 8.05], [2.83, 9.07, 2.66], [2.3, 6.17, 3.89], [6.87, 7.55, 2.2], [8.07, 2.3, 6.78], [2.36, 8.73, 10.21], [9.91, 0.06, 7.59], [10.13, 3.06, 3.52], [9.53, 4.97, 8.44], [3.26, 5.79, 6.66], [4.08, 0.93, 3.22], [10.18, 8.46, 6.28], [5.73, 1.97, 4.8], [7.53, 9.9, 0.74], [3.05, 1.65, 5.63], [9.27, 1.31, 10.4], [4.02, 4.37, 9.25], [2.67, 4.67, 1.22], [10.77, 1.81, 5.71]], "O": [[1.23, 9.18, 8.01], [7.04, 1.69, 1.06], [8.68, 0.2, 5.19], [4.75, 10.33, 5.35], [0.06, 5.11, 2.15], [1.33, 10.41, 5.85], [9.59, 4.24, 5.96], [5.81, 7.09, 9.48], [0.5, 1.93, 1.21], [5.68, 3.62, 7.0], [3.82, 3.84, 3.64], [5.73, 7.44, 6.85], [6.13, 2.6, 9.47], [6.75, 4.87, 8.93], [8.84, 9.13, 3.13], [4.81, 3.01, 0.78], [2.61, 2.45, 10.48], [3.77, 7.96, 5.11], [9.08, 3.41, 1.16], [3.52, 8.12, 7.83], [2.14, 6.32, 9.15], [1.56, 4.18, 8.04], [0.95, 6.72, 0.5], [8.32, 5.27, 2.7]], "Si": [[0.24, 9.75, 6.86], [9.11, 6.36, 9.35], [9.63, 7.92, 7.69], [10.7, 1.58, 2.77], [6.48, 7.91, 8.24], [5.33, 7.22, 1.49], [4.07, 2.33, 4.29], [7.55, 6.12, 1.56], [9.33, 1.11, 6.36], [5.46, 0.33, 4.11], [6.04, 9.72, 10.66], [2.71, 9.31, 8.58], [5.55, 3.83, 8.61], [1.02, 5.14, 0.86], [2.81, 5.17, 8.26], [2.23, 5.33, 5.35], [5.79, 1.92, 0.08], [3.13, 9.25, 0.86], [7.42, 9.11, 2.3], [5.24, 0.07, 8.63], [1.76, 1.14, 0.04], [0.16, 4.06, 8.84], [6.37, 2.23, 6.41], [10.32, 1.0, 8.98], [1.22, 7.43, 9.9], [1.43, 1.1, 5.25], [3.21, 7.65, 3.6], [8.47, 10.63, 3.67], [10.14, 2.7, 0.18], [3.3, 5.19, 2.78], [10.71, 3.42, 5.11], [9.56, 4.25, 2.46], [2.66, 0.05, 2.75], [4.11, 7.35, 6.57], [6.6, 5.88, 10.17], [9.09, 3.62, 7.4], [8.32, 0.66, 0.88], [4.07, 0.5, 6.5], [3.54, 3.69, 0.04]]}}, "density": {"method": "The volume that VASP's r²SCAN+rVV10 gave after the learned potential's quench.", "known_error": "It was 4% from the measured density (root mean square) in 45 oxide glasses and dense films.", "g_per_cm3": 2.59}, "thermal_conductivity": {"method": "Calculated by the harmonic theory of Allen and Feldman, in r²SCAN+rVV10 without spin, by our plane-wave PAW DFT code. That relaxed the cell's atoms again at its volume, to 0.003 eV/Å, and found its force constants by perturbation theory, at 500 eV and Γ. They were interpolated to 4×4×4 wavevectors, with the long-ranged forces of the Born charges. A mode's diffusivity sums its couplings to the others by the heat flux, and we gave that sum's delta function a Gaussian's standard deviation of 1.8 meV, which is four spacings of the lower half of the modes. The modes have Bose–Einstein statistics, and the structure is frozen at every temperature. Anharmonicity, the long free paths of sound waves, any electrons' heat and a film's interfaces are left out.", "known_error": "It usually reads low, and it failed its check on films. For about 55 bulk oxide glasses at room temperature, it gave a median 0.8 of the measured value, and 0.65 to 1.1 for eight in ten. About a quarter of those were measured as diffusivities, which we multiplied by our own heat capacities. For 19 oxide and nitride films the median was 0.8 too, but that range was 0.5 to 1.6, and it predicted the changes between one laboratory's films no better than assuming none. In–Zn and In–Ga–Zn oxides read 0.45 to 0.75, and no oxide of Hf or Zr could be checked. Other temperatures are nearly unchecked, and the cold values can be much lower still, as Si₃N₄'s was at 100 K.", "at_300_k_w_per_m_k": 1.08, "along_x_y_and_z_at_300_k_w_per_m_k": [1.06, 1.05, 1.13], "by_temperature_w_per_m_k": {"100 K": 0.431, "150 K": 0.664, "200 K": 0.842, "250 K": 0.977, "300 K": 1.08, "400 K": 1.22, "500 K": 1.31, "600 K": 1.37}}, "dielectric_response": {"method": "Perturbation theory in r²SCAN+rVV10 by our DFT code, on a shifted 2×2×2 mesh, with the ions' part from the harmonic modes at Γ. One soft mode can dominate that part in a cell.", "known_error": "These weren't themselves checked against measurements. In 356 oxide cells both constants were a median 2% above those of a method in VASP, whose static constant erred by about 25% against measured oxides. That one was 1.6 to 1.8 times too high for five of nine films with much La or Zr, and only 0.4 to 0.6 of the four highest measured constants, those of Nb₂O₅, SrTa₂O₆, LaLuO₃ and a bismuth borate.", "electronic_dielectric_constant": 3.13, "static_dielectric_constant": 5.96, "mean_born_charges_e": {"N": -2.19, "O": -1.84, "Si": 3.15}}, "run_times": ["r²SCAN+rVV10 relaxation, perturbation theory with a field and Allen–Feldman sums in our DFT code (99 atoms): 476 s on 16 vCPUs (Intel Xeon)."]}